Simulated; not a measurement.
{"capacitor": "A film of tetragonal (P4mm) PbTiO₃ (001), 13 cation planes thick, ending in TiO₂, at the polar bulk's lattice, between SrO-ended SrRuO₃(001) electrodes", "model": "It's a periodic stack at 0 K, which starts as one domain with abrupt, coherent interfaces, though the search may move their outermost anions. One slab of the electrode joins the film's top to the next image's bottom, which shorts the capacitor. The cell's area is 15.0 Å², each plane has 1 of the film's cations, and the electrodes are strained onto it. All but three planes at each face of the film move sideways as one, so in its middle the octahedra can't tilt, nor the film polarise in its plane. Each electrode is centred on the fourfold axis of a simple perovskite's cell, and the stack is held to whatever symmetry it has.", "method": "Plane-wave PAW DFT in VASP 6.6.1 at 520 eV, with 6 irreducible k-points, Gaussian smearing of 0.15 eV and no spin. For each face the learned potential PET-MAD proposed structures, from the registries that keep a simple perovskite's fourfold axis, at one orientation of the electrode. The whole stack's atoms and its third cell vector were then relaxed in r²SCAN+rVV10, with PET-MAD proposing the steps. Every other method is a single point on that structure. A barrier is the distance from the Fermi level to the film's band edge, extrapolated to its outermost cations along the straight line of the electrostatic potential at its middle's atoms, whose slope is the field. In a polar (001) fluorite that line is fitted with a tail from each face, which falls to 31% a plane, so its field is the one that the middle would have without the faces' distortions. r²SCAN+rVV10's edges are those of a crystal that repeats the film's middle, on a Γ-centred mesh and without spin–orbit coupling. Each other method's edges are those, moved by its difference from r²SCAN+rVV10 in the bulk. r²SCAN+rVV10, PBEsol, LDA and RPBE, whose gaps are too small, are each self-consistent in the whole stack, as is TASK, whose gap is wider. The values with HSE06's edges keep r²SCAN+rVV10's potential and Fermi level in the stack. HSE06's shift of the bulk's edges is calculated with the PAW file Pb_d, and everything else with Pb_d_GW. The polarisation is the Berry phase of the crystal that repeats the middle, and the displacement field adds the electrons' response to the film's field, by PBEsol's optical permittivity. A layer's offset is null where it lacks a fifth or more of the bulk's anions. A contact is a pair within 1.2 times the sum of its covalent radii, and isn't a bond where anions lie between two metals.", "known_errors": "These ideal interfaces miss our marks against measured ones, which are rough, oxidised and full of defects. Our 52 barriers with HSE06's edges are a mean of 0.6 eV (28%) off, counting three that we couldn't calculate as wholly wrong, and their changes between electrodes 0.47 eV (94%), with 71% of signs right. In GaN the Fermi level always came out too near the valence band, by up to 1.2 eV. In our own tests, HSE06 in the whole stack differed from its edges alone by a mean of 0.15 eV, and by up to 0.7 (25%). An electrode twice as thick moved two stacks' barriers by up to 0.07 eV (3%), and Quantum ESPRESSO matched VASP's PBEsol barriers to a mean of 0.01 eV (under 1%). The barriers' changes on switching also miss our mark. Eight are a mean of 0.7 eV (130%) from measured ones, which is worse than guessing no change. SrRuO₃'s screening length on BaTiO₃ is 2.1 and 3.4 times two measured ones. An electrode twice as thick moved two stacks' changes by 0.05 eV (14 and 10%). Faces of nearly the same energy can have very different barriers, and the search can miss a lower one. Between HfO₂, Hf₀.₅Zr₀.₅O₂ and ZrO₂ on one electrode, beyond the usual shift between those films, 30% of the barriers differed by over 0.25 eV (14% of their mean), and the worst by 2.5 eV, which can reverse the change on switching. So such a difference may come from the face that was found, and not from the film or electrode.", "numerical_checks": "The relaxation took 14 DFT points, and left a largest force of 0.021 eV/Å. A single point with spin ended with moments of up to 1.45 µB, on Ru, and an energy 0.633 eV a cell lower. A finer k-mesh moves PBEsol's barriers by up to 0.041 eV (2.4% of its gap), and the voltage across the film from -0.475 to -0.468 V (by 1%). Spin moves r²SCAN+rVV10's barriers by up to 0.178 eV (8.7% of its gap), and the voltage across the film from -0.543 to -0.462 V (by 15%).", "doubts": ["Some of these results are doubtful; see the notes after them."], "the_film's_bulk": {"lattice": "stress-free", "atoms_in_its_cell": 5, "that_cell's_r²SCAN+rVV10_edges_A": [3.879, 3.879, 4.179], "angles_deg": [90.0, 90.0, 90.0], "gaps_eV": {"r²SCAN+rVV10": 2.04, "PBEsol": 1.7, "LDA": 1.64, "RPBE": 1.78, "TASK": 2.55, "HSE06": 2.94}, "the_polar_phase's_r²SCAN+rVV10_polarisation_across_the_film_uC_per_cm2": 91.8, "its_PBEsol_optical_permittivity": 6.77}, "the_electrodes": {"crystal": "cubic perovskite SrRuO₃", "face": "SrO-ended SrRuO₃(001)", "r²SCAN+rVV10_bulk_a_b_c_A": [3.919, 3.919, 3.919], "principal_strains_to_fit_the_film_percent": [-1.0, -1.0], "atomic_planes": 7, "atoms_in_its_first_plane": {"Sr": 1, "O": 1}}, "polarised_upwards": {"outcome": "Its middle lost most of its polarisation across the film.", "between_the_outermost_cation_planes_A": 23.82, "barriers_at_the_bottom_and_top_eV": {"HSE06's edges on r²SCAN+rVV10's line-up": {"for_electrons": [1.57, 1.02], "for_holes": [1.19, 1.74]}, "r²SCAN+rVV10": {"for_electrons": [1.04, 0.5], "for_holes": [0.82, 1.36]}, "PBEsol": {"for_electrons": [0.75, 0.28], "for_holes": [0.76, 1.24]}, "LDA": {"for_electrons": [0.71, 0.23], "for_holes": [0.75, 1.23]}, "RPBE": {"for_electrons": [0.81, 0.33], "for_holes": [0.79, 1.28]}, "TASK": {"for_electrons": [1.22, 0.63], "for_holes": [1.15, 1.74]}, "PBEsol_on_a_finer_k-mesh": {"for_electrons": [0.79, 0.32], "for_holes": [0.73, 1.2]}, "r²SCAN+rVV10_with_spin": {"for_electrons": [0.86, 0.4], "for_holes": [1.0, 1.46]}}, "upward_field_in_the_film_MV_per_cm": {"r²SCAN+rVV10": -2.3, "PBEsol": -2.0, "LDA": -2.0, "RPBE": -2.0, "TASK": -2.5}, "r²SCAN+rVV10_in_the_middle": {"upward_polarisation_of_its_structure_at_no_field_uC_per_cm2": 19.1, "upward_displacement_field_uC_per_cm2": 17.7, "strain_across_the_film_percent": -5.1}, "r²SCAN+rVV10_cation_planes_from_the_bottom": {"height_A": [0.0, 2.0, 3.97, 5.97, 7.94, 9.93, 11.9, 13.89, 15.87, 17.86, 19.84, 21.84, 23.82], "cations'_offset_above_their_layer's_anions_A": [0.08, 0.07, 0.07, 0.07, 0.07, 0.07, 0.07, 0.07, 0.07, 0.07, 0.07, 0.07, 0.04], "that_offset_in_the_bulk_A": [0.34, 0.47, 0.34, 0.47, 0.34, 0.47, 0.34, 0.47, 0.34, 0.47, 0.34, 0.47, 0.34], "states_at_the_Fermi_level_per_eV_and_cation": [0.011, 0.0015, 0.00016, 4e-05, 1.6e-05, 1e-06, 1.3e-06, 8.1e-07, 2.6e-05, 3.9e-05, 0.00031, 0.0017, 0.016], "cations'_mean_Bader_charge_e": [2.32, 1.44, 2.33, 1.44, 2.33, 1.44, 2.33, 1.44, 2.33, 1.44, 2.33, 1.44, 2.31]}, "r²SCAN+rVV10_interfaces": {"bottom": {"outermost_cations_to_the_electrode's_first_plane_A": 1.96, "that_plane's_buckling_A": 0.07, "outermost_non-metals'_heights_beyond_those_cations_A": {"O": [0.08, 0.08]}, "contacts_from_the_film_to_the_electrode": [{"pair": "Ti–O", "per_nm2": 6.6, "shortest_and_mean_A": [2.0, 2.0]}, {"pair": "O–Sr", "per_nm2": 26.6, "shortest_and_mean_A": [2.68, 2.68]}, {"pair": "Ti–Sr", "per_nm2": 26.6, "shortest_and_mean_A": [3.35, 3.35]}, {"pair": "Pb–Sr", "per_nm2": 6.6, "shortest_and_mean_A": [3.93, 3.93]}], "Bader_charge_of_the_electrode's_nearer_half_e_per_nm2": 1.52, "outermost_non-metals'_mean_Bader_charges_e": {"O": -1.29}, "search": "Of 2 structures relaxed on PET-MAD, no other was distinct and low enough to try in DFT."}, "top": {"outermost_cations_to_the_electrode's_first_plane_A": 1.92, "that_plane's_buckling_A": 0.08, "outermost_non-metals'_heights_beyond_those_cations_A": {"O": [-0.04, -0.04]}, "contacts_from_the_film_to_the_electrode": [{"pair": "Ti–O", "per_nm2": 6.6, "shortest_and_mean_A": [1.88, 1.88]}, {"pair": "O–Sr", "per_nm2": 26.6, "shortest_and_mean_A": [2.79, 2.79]}, {"pair": "Ti–Sr", "per_nm2": 26.6, "shortest_and_mean_A": [3.37, 3.37]}, {"pair": "Pb–Sr", "per_nm2": 6.6, "shortest_and_mean_A": [3.94, 3.94]}], "Bader_charge_of_the_electrode's_nearer_half_e_per_nm2": 0.87, "outermost_non-metals'_mean_Bader_charges_e": {"O": -1.29}, "search": "Of 2 structures relaxed on PET-MAD, no other was distinct and low enough to try in DFT."}}, "r²SCAN+rVV10_structure": {"formula": "Ti7O30Pb6Sr4Ru3", "cell_A": [[3.879, 0.0, 0.0], [0.0, 3.879, 0.0], [0.0, 0.0, 39.783]], "atoms_x_y_z_A": "O 1.94 1.94 -6.02; Sr 0.00 0.00 -5.98; O 0.00 1.94 -4.01; O 1.94 0.00 -4.01; Ru 1.94 1.94 -3.96; O 1.94 1.94 -2.00; Sr 0.00 0.00 -1.93; O 1.94 0.00 -0.08; O 0.00 1.94 -0.08; Ti 1.94 1.94 0.00; O 1.94 1.94 1.93; Pb 0.00 0.00 2.00; O 1.94 0.00 3.90; O 0.00 1.94 3.90; Ti 1.94 1.94 3.97; O 1.94 1.94 5.89; Pb 0.00 0.00 5.97; O 1.94 0.00 7.87; O 0.00 1.94 7.87; Ti 1.94 1.94 7.94; O 1.94 1.94 9.86; Pb 0.00 0.00 9.93; O 1.94 0.00 11.83; O 0.00 1.94 11.83; Ti 1.94 1.94 11.90; O 1.94 1.94 13.82; Pb 0.00 0.00 13.89; O 1.94 0.00 15.80; O 0.00 1.94 15.80; Ti 1.94 1.94 15.87; O 1.94 1.94 17.79; Pb 0.00 0.00 17.86; O 1.94 0.00 19.77; O 0.00 1.94 19.77; Ti 1.94 1.94 19.84; O 1.94 1.94 21.77; Pb 0.00 0.00 21.84; O 1.94 0.00 23.78; O 0.00 1.94 23.78; Ti 1.94 1.94 23.82; O 1.94 1.94 25.70; Sr 0.00 0.00 25.78; O 0.00 1.94 27.70; O 1.94 0.00 27.70; Ru 1.94 1.94 27.73; O 1.94 1.94 29.74; Sr 0.00 0.00 29.77; O 0.00 1.94 31.75; O 1.94 0.00 31.75; Ru 1.94 1.94 31.77"}}, "notes_on_the_results": {"doubts": ["In this stack, the film didn't keep its starting state throughout. Its middle lost most of its polarisation across the film.", "In this stack, spin moves r²SCAN+rVV10's barriers by up to 0.178 eV (8.7% of its gap), and the voltage across the film from -0.543 to -0.462 V (by 15%).", "In this stack, in PBEsol and LDA a band edge at a face is within 0.3 eV of the Fermi level or past it, which may pin those methods there."]}, "run_times": ["r²SCAN+rVV10 relaxation of the film's bulk crystal in VASP (5 atoms): 538 s on 32 vCPUs (AMD EPYC).", "r²SCAN+rVV10, PBEsol, LDA, RPBE, TASK band edges of the film's bulk crystal in VASP (5 atoms): 48 s on 32 vCPUs (AMD EPYC).", "r²SCAN+rVV10, HSE06 band edges of the film's bulk crystal in VASP (5 atoms): 689 s on 32 vCPUs (AMD EPYC).", "r²SCAN+rVV10 Berry phases and PBEsol optical permittivity of the film's bulk crystal in VASP (5 atoms): 880 s on 32 vCPUs (AMD EPYC).", "r²SCAN+rVV10 relaxation of an electrode's bulk crystal in VASP (5 atoms): 482 s on 16 vCPUs (AMD EPYC).", "search for an interface's structure with the learned potential PET-MAD, 2 runs (35 atoms): 51 to 52 s each on 8 vCPUs (AMD EPYC).", "first relaxation of a capacitor with the learned potential PET-MAD (50 atoms): 25 s on 8 vCPUs (Intel Xeon).", "r²SCAN+rVV10 relaxation of a capacitor in VASP, with steps from PET-MAD (50 atoms): 2,851 s on 32 vCPUs (AMD EPYC).", "r²SCAN+rVV10 single point of a capacitor in VASP, with Bader charges by critic2 (50 atoms): 240 s on 32 vCPUs (AMD EPYC).", "PBEsol, LDA, RPBE single points of a capacitor in VASP (50 atoms): 320 s on 32 vCPUs (AMD EPYC).", "PBEsol single point of a capacitor in VASP (50 atoms): 255 s on 32 vCPUs (Intel Xeon).", "r²SCAN+rVV10 single point of a capacitor with spin in VASP (50 atoms): 782 s on 32 vCPUs (AMD EPYC).", "TASK single point of a capacitor in VASP (50 atoms): 248 s on 32 vCPUs (AMD EPYC).", "r²SCAN+rVV10 band edges and Berry phase of a crystal that repeats the film's middle in VASP (5 atoms): 130 s on 32 vCPUs (AMD EPYC)."]}